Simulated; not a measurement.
{"formula": "Cs2NaCrO4", "space_group": "P2_1", "property": "magnetic ground state among collinear orders", "method": {"name": "r²SCAN+U (U = 1 eV on Cr)", "program": "dft", "known_error": "On oxides and halides with a U in our tests, it told rightly whether a magnet has a net moment or is an antiferromagnet in 158 of 184, missed measured ordered moments by 0.3 μB on average, and gave an order to 10 of 11 that really have none. Its competing phases and elements may have used any of our builds. Put on one zero, their energies agreed within 0.13 meV per atom in nine of ten, but about one magnetic run in fifty ended in another state."}, "notes": ["The moments are spins alone, and a site's is that within a sphere whose radius is about 0.4 of its atom's shortest bond.", "With a U, an order of the d orbitals can distort a crystal far more than it really does."], "caution": "Some of these results are doubtful; see the notes after them.", "structure": {"cell": {"a": 6.042, "b": 6.143, "c": 8.282, "beta": 92.99}, "sites": [["Cs", "2a", 0.1505, 0, 0.1817], ["Cs", "2a", 0.3012, 0.5034, 0.5119], ["Na", "2a", 0.3728, 0.5015, 0.0267], ["Cr", "2a", 0.2054, 0.003, 0.7586], ["O", "2a", 0.0578, 0.4974, 0.1759], ["O", "2a", 0.1985, 0.012, 0.5539], ["O", "2a", 0.3418, 0.7797, 0.8361], ["O", "2a", 0.3481, 0.227, 0.8296]], "relaxed_in": "r²SCAN+U (U = 1 eV on Cr)", "starting_structure": "a guess, made by putting other elements into another crystal's structure, and relaxing or resizing it with learned potentials"}, "values": {"magnetic_order": "ferromagnetic", "kind_of_order_is_decided_in_this_method": false, "net_moment_μB_per_formula_unit": 1.0, "magnetisation_T": 0.076, "site_moments_μB": {"Cr": 0.77}, "list_of_orders": [{"order": "parallel spins", "energy_meV_per_magnetic_atom": 0}, {"order": "spins opposed in none of the Cr–Cr pairs at 5.71 Å, all at 5.73 Å, none at 6.05 Å and all at 6.48 Å", "energy_meV_per_magnetic_atom": 0.3}, {"order": "spins opposed in all of the Cr–Cr pairs at 5.71 Å, none at 5.73 Å, half at 6.05 Å and all at 6.48 Å", "energy_meV_per_magnetic_atom": 0.6}, {"order": "spins opposed in all of the Cr–Cr pairs at 5.71 Å, all at 5.73 Å, half at 6.05 Å and none at 6.48 Å", "energy_meV_per_magnetic_atom": 0.9}]}, "ground_state": {"method": "r²SCAN+U", "program": "dft", "energy_above_hull_meV_per_atom": 0}, "notes_on_the_results": {"notes": ["By their coarse meshes of k-points, the list's energies can be several meV off.", "The crystal's relaxation began in space group P2_1/m with 16 atoms in the primitive cell, and didn't keep that symmetry.", "The magnetic order is undecided, since the lowest states are too close to rank with confidence. One of them has opposed spins and no net moment, and the values are for another.", "This is the lowest state found from 11 collinear starts. The list's distances and energies, per Cr, are from rougher runs with fewer k-points, on the structure relaxed from parallel spins. With the full k-points, and relaxed only where that promised a gain, the best other state lies 0.3 meV per Cr higher. In the rougher runs, an opposed order at +1.5 meV per Cr has a gap in r²SCAN+U that is 0.10 eV wider than parallel spins'. The list leaves out further states, from +1.3 up.", "The electrons with a U may settle in several states, and this is the lowest that a search found in this cell. The orbitals with a U have less symmetry than the starting structure, and the atoms were free to follow.", "In our tests on oxides of tetravalent or pentavalent Cr, so narrow a gap in r²SCAN with a U was typically a quarter of HSE06's. So it may be several times too narrow, though the only one that we could set against measurement was too wide."]}}